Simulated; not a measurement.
{"formula": "ZnBe3O4", "space_group": "I-42m", "property": "dielectric response", "method": {"name": "r²SCAN perturbation theory, at 0 K", "program": "dft", "known_error": "In our tests against measurements, in r²SCAN, electronic permittivities of main-group and closed-shell compounds were typically 4% too high (65 crystals), and static ones under 20 were 4% off (85, mostly measured at room temperature)."}, "notes": ["The indices and the reflectance, at normal incidence, hold well below the gap and above the vibrations, and the polarisability is by Clausius and Mossotti's relation. A single permittivity is a mean over directions, and the single index and the reflectance follow from the mean electronic permittivity. The principal indices are listed lowest first, and the birefringence is their spread.", "Tensors have x along a and y in the plane of a and b, and a Born tensor is that of the atom at its site's listed position, with a row for each direction of the field. An element's sites are numbered in the structure's order.", "The listed frequencies are harmonic, at Γ and transverse, with each degenerate set given once. Stability away from Γ wasn't calculated.", "The static permittivity is for a cell that keeps its shape, so it leaves out any part from a piezoelectric strain.", "The remaining notes are on the crystal's structure and ground state.", "The gap in r²SCAN is typically 20 to 30% too narrow, by our tests."], "structure": {"cell": {"a": 4.021, "c": 7.839}, "sites": [["Zn", "2a", 0, 0, 0], ["Be", "2b", 0, 0, 0.5], ["Be", "4d", 0, 0.5, 0.25], ["O", "8i", 0.2209, 0.2209, 0.3631]], "relaxed_in": "r²SCAN", "starting_structure": "a calculated one from the Materials Project"}, "values": {"static_permittivity": 7.97, "electronic_permittivity": 3.25, "ionic_permittivity": 4.72, "refractive_index": 1.8, "principal_refractive_indices": [1.801, 1.804, 1.804], "birefringence": 0.004, "reflectance_below_the_gap": 0.082, "electronic_polarisability_Å3_per_formula_unit": 6.49, "static_permittivity_tensor": [[8.08, 0, 0], [0, 8.08, 0], [0, 0, 7.75]], "electronic_permittivity_tensor": [[3.26, 0, 0], [0, 3.26, 0], [0, 0, 3.24]], "born_charges_e": [{"site": "Zn", "mean": 1.92, "tensor": [[1.91, 0, 0], [0, 1.91, 0], [0, 0, 1.95]]}, {"site": "Be1", "mean": 1.84, "tensor": [[1.82, 0, 0], [0, 1.82, 0], [0, 0, 1.89]]}, {"site": "Be2", "mean": 1.9, "tensor": [[1.93, -0.1, 0], [0.1, 1.93, 0], [0, 0, 1.85]]}, {"site": "O", "mean": -1.89, "tensor": [[-1.9, 0.04, 0.04], [0.04, -1.9, 0.04], [0.06, 0.06, -1.88]]}], "infrared_active_frequencies_cm-1": [254, 263, 529, 564, 588, 646, 664, 714, 734, 798], "permittivity_that_each_adds": [0.58, 0.31, 0.03, 0.0, 1.45, 0.98, 0.55, 0.17, 0.61, 0.04], "other_optical_frequencies_cm-1": [529, 564, 573, 649, 662], "highest_polar_longitudinal_frequency_cm-1": 973}, "ground_state": {"method": "r²SCAN", "program": "dft", "energy_above_hull_meV_per_atom": 83, "magnetic_order": "none"}, "notes_on_the_results": {"notes": ["Of the 4.72 that the ions add to the mean permittivity, 1.45 comes from the vibration at 588 cm⁻¹ (kinetic energy 73% Be and 26% O), 0.98 from that at 646 cm⁻¹ (52% Be and 47% O) and 0.61 from that at 734 cm⁻¹ (90% Be). The lowest vibration that adds 0.1 or more is at 254 cm⁻¹ (48% Zn, 39% O and 12% Be), and adds 0.58. The polar vibrations' mean frequency, weighted by what each adds and taken over inverse squares, is 454 cm⁻¹.", "The lowest optical vibration's kinetic energy is 48% Zn, 39% O and 12% Be, and the highest one's 98% Be."]}, "run_times": {"this_property": ["r²SCAN DFPT Γ-point phonons, permittivity and Born charges with their ground state (8 atoms, 128 k-points, further k-points of its own for the field's response): 22 s on 4 vCPUs (AMD EPYC)."]}}